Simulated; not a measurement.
{"formula": "Mg4VN4", "space_group": "P-1", "property": "band gap and magnetic moments under pressure", "method": {"name": "r²SCAN, from cells of slightly less and more volume with the shape and atoms relaxed, at 0 K", "program": "dft", "known_error": "In our tests of r²SCAN on nine mostly stiff crystals without moments, the gap's dE/d ln V was on average 1.0 eV from the measured one and its dE/dP 7 meV per GPa, though a soft crystal's error per GPa can be many times that, and those tests say nothing of a magnet's slopes."}, "notes": ["The remaining notes are on the crystal's structure and ground state.", "r²SCAN can choose the wrong magnetic order, or give one to a crystal that really has none."], "caution": "Some of these results are doubtful; see the notes after them.", "structure": {"cell": {"a": 5.351, "b": 5.346, "c": 8.178, "alpha": 71.42, "beta": 84.12, "gamma": 69.5}, "sites": [["Mg", "2i", 0.2276, 0.3312, 0.2952], ["Mg", "2i", 0.245, 0.5494, 0.9189], ["Mg", "2i", 0.2473, 0.9603, 0.0938], ["Mg", "2i", 0.2564, 0.7426, 0.5023], ["V", "2i", 0.2284, 0.1108, 0.7343], ["N", "2i", 0.0119, 0.3031, 0.88], ["N", "2i", 0.0143, 0.92, 0.6959], ["N", "2i", 0.3314, 0.3123, 0.5361], ["N", "2i", 0.4907, 0.819, 0.8794]], "relaxed_in": "r²SCAN", "starting_structure": "a calculated one from the Materials Project"}, "values": {"gap_slope_with_pressure_meV_per_GPa": 2.5, "gap_slope_with_log_volume_eV": -0.33, "least_direct_gap_slope_with_log_volume_eV": -0.68, "log_moment_slope_with_log_volume": 0.92, "hydrostatic_bulk_modulus_GPa": 134}, "ground_state": {"method": "r²SCAN", "program": "dft", "energy_above_hull_meV_per_atom": 53, "band_gap_eV": 0.25, "magnetic_order": "antiferromagnetic"}, "notes_on_the_results": {"notes": ["With 1% less and more volume (steps of 0.01 in ln V), and the shape and atoms relaxed, in the same magnetic order, the pressure changes by +1.37 and −1.32 GPa, which is a bulk modulus of 134 GPa. Each 1% of volume changes a by 0.35%, b by 0.35% and c by 0.30%, and the angles too.", "The r²SCAN gap changes by +3 meV when squeezed and by −4 meV when stretched, so dE/d ln V is −0.33 eV and dE/dP is 2.5 meV per GPa.", "The least direct gap changes by +6 meV when squeezed and by −7 meV when stretched, so its dE/d ln V is −0.68 eV and its dE/dP is 5.1 meV per GPa.", "The integral of the spin density's size, which is 0.10 μB per atom, changes by −0.91% when squeezed and by +0.94% when stretched, so d ln m/d ln V is 0.92.", "A slope of under 1 eV in the volume is within the method's error, so even its sign is unsure.", "The remaining notes are on the crystal's structure and ground state.", "In r²SCAN, a gap as narrow as this crystal's is often half the real one, or less."]}, "run_times": {"this_property": ["r²SCAN relaxation in a fixed cell, 9 runs (36 atoms, 96 k-points, spin-polarised): from 1.9 min (2 steps) to 10 min (5 steps) on 16 vCPUs (Intel Xeon), summing to 35 min.", "r²SCAN single point with band energies, 3 runs (36 atoms, 96 k-points, bands at 183 k-points, spin-polarised): 74 to 89 s each on 16 vCPUs (Intel Xeon), summing to 4.1 min.", "Together these used 11 vCPU-hours."]}}